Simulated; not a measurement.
{"formula": "YSiTe3", "space_group": "P-31m", "property": "relaxed structure and formation energy", "method": {"name": "r²SCAN+rVV10", "program": "dft", "known_error": "On layered crystals in our tests, it missed measured formation enthalpies by 0.08 eV per atom and volumes by 1.9% on average. Its competing phases and elements may have used one too. Put on one zero, their energies agreed within 0.13 meV per atom in nine of ten, but about one magnetic run in fifty ended in another state."}, "notes": ["A learned potential took the relaxation's first steps, and DFT finished it. No distortion of lower symmetry was looked for, except any that an order of spins or orbitals brings, so the crystal may be unstable against one.", "The values with spin–orbit coupling rest on a further run, with no atom moved. All the others leave it out.", "The hull is built from a list of measured and predicted phases of these elements, in the same method. Most of those were relaxed by a learned potential and then loosely by DFT, which in a few left the potential's cell as it was.", "In our tests the cohesive energies of 22 transition metals missed by 0.4 eV per atom on average, and a compound carries its elements' errors in proportion.", "The formation energy is relative to hcp Y (ferromagnetic in r²SCAN+rVV10, unlike the real metal; the moments lower that metal by about 40 meV per Y atom), diamond Si and trigonal Te.", "Without spin–orbit coupling, a narrow gap in r²SCAN+rVV10 of a compound of Sb, Te, Hg or Tl can be too wide as well as too narrow.", "With spin–orbit coupling a gap in r²SCAN+rVV10 is usually too narrow, so it needn't be nearer the real one than the gap without."], "values": {"formation_energy_eV_per_atom": -0.904, "energy_above_hull_meV_per_atom": 7, "cohesive_energy_eV_per_atom": 4.24, "band_gap_eV": 1.12, "gap_is_direct": false, "least_direct_gap_eV": 1.31, "density_g_per_cm3": 5.0, "volume_Å3_per_atom": 33.22, "magnetic_order": "none", "formation_energy_with_spin_orbit_eV_per_atom": -0.896, "band_gap_with_spin_orbit_eV": 0.87, "least_direct_gap_with_spin_orbit_eV": 1.15, "dimensions_of_bonding": 2, "is_polar": false, "nearest_neighbours_Å": {"Si–Si": 2.31, "Si–Te": 2.52, "Y–Te": 3.1}, "neighbours": {"Y": "6 Te at 3.10 Å [YTe₆ octahedron, angles 85 to 95°]", "Si": "1 Si at 2.31 Å and 3 Te at 2.52 Å [SiTe₃, with angles of 111°]", "Te": "1 Si at 2.52 Å and 2 Y at 3.10 Å"}, "lowest_mixture_of_other_formulas": [{"formula": "Si2Te3", "space_group": "P1", "share_of_atoms": 0.5, "formation_energy_eV_per_atom": -0.097, "structure_is_from": "our own calculations"}, {"formula": "Y2Te3", "space_group": "Fddd", "share_of_atoms": 0.5, "formation_energy_eV_per_atom": -1.685, "structure_is_from": "the Materials Project"}], "energy_above_that_mixture_meV_per_atom": -14}, "structure": {"cell": {"a": 7.253, "c": 7.291}, "sites": [["Y", "2c", "1/3", "2/3", 0], ["Si", "2e", 0, 0, 0.1581], ["Te", "6k", 0.3307, 0, 0.2649]], "relaxed_in": "r²SCAN+rVV10", "before_relaxation": {"source": "a guess, made by putting other elements into another crystal's structure, and relaxing or resizing it with learned potentials", "space_group": "P-31m", "cell": {"a": 7.296, "c": 7.557}, "sites": [["Y", "2c", "1/3", "2/3", 0], ["Si", "2e", 0, 0, 0.1536], ["Te", "6k", 0.3287, 0, 0.2555]]}}, "notes_on_the_results": {"notes": ["Through its 6 Te, Y shares edges with 3 Y, and corners with 6 Si. Through its 3 Te, Si shares corners with 6 Y.", "The strongest bonds, judged by their lengths, form layers, and the shortest contact between those is Te–Te at 4.18 Å.", "The crystal lies 7 meV per atom above another structure of this formula, one from our own calculations in space group P-1. That structure has a formation energy of −0.911 eV per atom and 33.7 Å³ per atom, and is listed with 10 atoms in its primitive cell. On its own mesh of k-points, that structure's gap is 1.6 eV in r²SCAN+rVV10.", "The relaxed crystal is itself among the listed phases, one built by analogy with a form of AlSiTe₃.", "No moments survive from a start with parallel spins.", "The band gap is indirect, from Γ to a point near k = (0.67, −0.33, 0.07). The least direct gap lies at a point near k = (0.67, −0.33, 0.25). Here k is in the reciprocal axes of the conventional cell."]}, "run_times": {"relaxation_and_ground_state": ["The learned potential PET-MAD, first guess at the structure, which DFT may not use (10 atoms): 7 s on 4 vCPUs (AMD EPYC).", "r²SCAN+rVV10 single point, 2 runs (10 atoms): 10 s (3×3×3 k-mesh) and 14 s (48 k-points, spin-polarised) on 4 vCPUs (AMD EPYC).", "r²SCAN+rVV10 relaxation (10 atoms, 48 k-points, 7 steps): 19 s on 4 vCPUs (AMD EPYC).", "r²SCAN+rVV10 relaxation (10 atoms, 5×5×5 k-mesh, 2 steps): 7 s on 16 vCPUs (AMD EPYC).", "r²SCAN+rVV10 single point with band energies, 3 runs (10 atoms, 4×4×4 k-mesh): from 13 s (bands at 34 k-points) to 15 s (bands at 14 k-points) on 4 vCPUs (AMD EPYC), summing to 42 s.", "r²SCAN+rVV10+SOC single point with band energies, 2 runs (10 atoms, 3×3×3 k-mesh): 10 s (bands at 11 k-points) and 18 s (with a search for the band edges over many further k-points) on 16 vCPUs.", "Together these used 15 vCPU-minutes."]}}